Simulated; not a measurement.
{"formula": "BiRhIrO6", "space_group": "P4_2nm", "property": "band gap", "method": {"name": "HSE06, without phonons or spin–orbit coupling", "program": "dft", "known_error": "In our tests HSE06 left no gap in two magnets that are measured to have one of about 1 eV or more."}, "notes": ["The calculation keeps the crystal's symmetry, so it could miss a gap that needs orbitals or charges to order, or atoms to pair.", "Spin–orbit coupling, which is left out, can open a gap in a partly filled 4d or 5d shell.", "An atomic sphere holds only a third to three quarters of a 4d or 5d ion's spin.", "The remaining notes are on the crystal's structure and ground state.", "Without a U, r²SCAN can turn an insulating oxide or halide with moments into a metal.", "The magnetic orders were compared without spin–orbit coupling, which is strong on Ir, and can change which is lowest.", "r²SCAN can give a metal moments that are too large, or that the real one lacks, and can choose the wrong order."], "caution": "The crystal's structure or ground state is in some doubt; see the notes after the results.", "structure": {"cell": {"a": 4.695, "c": 9.712}, "sites": [["Bi", "2a", 0, 0, 0], ["Rh", "2a", 0, 0, 0.333], ["Ir", "2a", 0, 0, 0.6679], ["O", "4c", 0.1752, 0.1752, 0.5014], ["O", "4c", 0.1974, 0.1974, 0.8227], ["O", "4c", 0.2058, 0.2058, 0.1775]], "relaxed_in": "r²SCAN", "starting_structure": "a calculated one from the Alexandria database"}, "values": {"band_gap_eV": 0.0, "sizes_of_the_largest_moments_within_atomic_spheres_μB": {"Ir": 0.48, "O": 0.11}}, "ground_state": {"method": "r²SCAN", "program": "dft", "energy_above_hull_meV_per_atom": 91, "band_gap_eV": 0.0, "band_gap_with_spin_orbit_eV": 0.0, "magnetic_order": "antiferromagnetic", "kind_of_order_is_decided_in_this_method": false}, "notes_on_the_results": {"notes": ["The bands touch, cross or nearly do, so any gap is under 0.05 eV.", "The band edges aren't followed once the gap has closed, so how far the bands overlap or have crossed is unknown.", "The remaining notes are on the crystal's structure and ground state.", "The magnetic order is undecided, since the lowest states are too close to rank with confidence."]}, "run_times": {"this_property": ["HSE06 single point with band energies, 2 runs (18 atoms, 64 k-points, spin-polarised): 64 s (bands at 8 k-points) and 2.6 min (bands at 5 k-points) on 16 vCPUs.", "PBEsol+U single point, 5 runs (18 atoms, 18 k-points, spin-polarised): 16 to 23 s each on 4 vCPUs (Intel Xeon), summing to 92 s.", "PBEsol+U search for the lowest filling of the orbitals (18 atoms, 18 k-points, spin-polarised, light settings): 2.0 min on 4 vCPUs (Intel Xeon).", "Together these used 72 vCPU-minutes."]}}